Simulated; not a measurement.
{"formula": "ZnAlCrS4", "space_group": "Imma", "property": "surface energy and band edges", "of": {"face": "(0 0 1)", "terminations": ["2 S, with 2 Cr at 0.10 Å beneath it as cut", "Zn, with 2 S at 1.14 Å and 2 Al at 1.24 Å beneath it as cut"]}, "method": {"name": "r²SCAN on a slab", "program": "dft"}, "notes": ["The cut breaks 4.0 Al–S (2.41 Å), 4.0 Cr–S (2.41 Å) and 4.0 Zn–S (2.33 Å) bonds per nm², for the two new faces together.", "The slab's two sides differ, so its energy and stress are their means, and any pair of numbers is in the order of the terminations.", "The slab is bare and stoichiometric. A learned potential (PET-OMat) chose its cut.", "The remaining notes are on the crystal's structure and ground state.", "r²SCAN can choose the wrong magnetic order, or give one to a crystal that really has none."], "caution": "Some of these results are doubtful; see the notes after them.", "values": {"mean_surface_energy_J_per_m2": null, "ionisation_energy_eV": null, "electron_affinity_eV": null}, "structure": {"cell": {"a": 7.068, "b": 7.078, "c": 10.013}, "sites": [["Zn", "4e", 0, 0.25, 0.6262], ["Al", "4c", 0.25, 0.25, 0.25], ["Cr", "4a", 0, 0, 0], ["S", "8h", 0, 0.0191, 0.2406], ["S", "8i", 0.2317, 0.25, 0.0099]], "relaxed_in": "r²SCAN", "starting_structure": "a calculated one from the Materials Project", "slab": {"atoms": 84, "thickness_A": 30.0, "surface_cell": {"a": 7.07, "b": 7.08, "gamma": 90.0}}}, "ground_state": {"method": "r²SCAN", "program": "dft", "energy_above_hull_meV_per_atom": 0, "magnetic_order": "antiferromagnetic"}, "notes_on_the_results": {"notes": ["As cut, the slab has an electric field inside, from a polar cut or from charge that passes between its sides, and it wasn't relaxed. Another termination of this face needn't have one. Such a field tilts a slab's levels, and makes its energy depend on its thickness. So its figures are unreliable, and none is given as a value.", "The remaining notes are on the crystal's structure and ground state.", "Without a U, the gap in r²SCAN of a compound with moments on an open d shell can be several times too narrow."], "on_the_method": {"known_error": "None applies, since it gives no value."}}, "run_times": {"this_property": ["The learned potential PET-OMat, first guess at the structure, which DFT may not use (28 atoms): 9 s on 4 vCPUs (AMD EPYC).", "The learned potential PET-OMat, screening and relaxations of candidate slabs, 5 runs: from 57 s (at most 96 atoms, 1 face) to 3.8 min (at most 200 atoms, 5 faces) on 16 vCPUs, summing to 12 min.", "r²SCAN relaxation in a fixed cell, 7 runs (spin-polarised, cell with vacuum): from 63 s (56 atoms, 6 k-points, 7 steps) to 4.1 min (84 atoms, 18 k-points, 5 steps) on 16 vCPUs (AMD EPYC), summing to 16 min.", "r²SCAN single point, 17 runs (spin-polarised): from 10 s (28 atoms, 72 k-points) to 10 min (84 atoms, 64 k-points, cell with vacuum) on 16 vCPUs (AMD EPYC), summing to 39 min.", "r²SCAN single point, 2 runs (28 atoms, spin-polarised): 16 s (3×3×3 k-mesh) and 21 s (20 k-points) on 4 vCPUs (AMD EPYC).", "r²SCAN single point with band energies, 3 runs (bands at 14 k-points, spin-polarised, cell with vacuum): from 3.0 min (84 atoms, 12 k-points) to 8.0 min (84 atoms, 40 k-points) on 16 vCPUs (AMD EPYC), summing to 15 min.", "r²SCAN single point with band energies (28 atoms, 18 k-points, bands at 1 k-point, spin-polarised): 23 s on 4 vCPUs (AMD EPYC).", "HSE06 single point with band energies (28 atoms, 18 k-points, bands at 1 k-point, spin-polarised): 32 s on 16 vCPUs (AMD EPYC).", "HSE06 single point, 3 runs (spin-polarised, cell with vacuum): from 5.8 min to 7.8 min (both of those: 56 atoms, 6 k-points) on 16 vCPUs (AMD EPYC), summing to 21 min.", "Together these used 28 vCPU-hours.", "These runs were for 5 cuts of its faces together."]}}